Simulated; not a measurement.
{"formula": "TlRa2Ca3Cu4O11", "space_group": "Pmm2", "property": "relaxed structure and formation energy", "method": {"name": "r²SCAN", "program": "dft", "known_error": "On oxides and halides in our tests, it missed measured formation enthalpies by 0.07 eV per atom and volumes by 1% on average."}, "notes": ["A learned potential took the relaxation's first steps, and DFT finished it. No distortion of lower symmetry was looked for, except any that an order of spins or orbitals brings, so the crystal may be unstable against one.", "The values with spin–orbit coupling rest on a further run, with no atom moved and the spins started along c. All the others leave it out.", "The hull is built from a list of measured and predicted phases of these elements, in the same method. Most of those were relaxed by a learned potential and then loosely by DFT, which in a few left the potential's cell as it was.", "In our tests the cohesive energies of 22 transition metals missed by 0.4 eV per atom on average, and a compound carries its elements' errors in proportion.", "Without spin–orbit coupling, which lowers free atoms of Tl, Pb, Bi and Po, the cohesive energy is too high.", "The states at the Fermi level are averaged over about 0.1 eV.", "A label such as Ca1 counts that element's sites, in the structure's order.", "Our list of phases has no other structure of this formula, so none was compared.", "Nearly all the compounds of Ra from which the hull is built are copies of like elements' compounds, so a missing competing phase is likelier than usual.", "r²SCAN binds monovalent Cu in oxides too weakly against divalent Cu and the metal, by about 0.1 eV for each Cu atom in our test against measurement. So it makes Cu₂O unstable against CuO and Cu, though the real one is stable.", "Radium has no stable isotope, so this crystal is radioactive.", "Without a U, r²SCAN can turn an insulating oxide or halide with moments into a metal.", "r²SCAN can give a metal moments that are too large, or that the real one lacks, and can choose the wrong order."], "caution": "Some of these results are doubtful; see the notes after them.", "values": {"formation_energy_eV_per_atom": -1.849, "energy_above_hull_meV_per_atom": 30, "cohesive_energy_eV_per_atom": 4.61, "band_gap_eV": 0.0, "states_at_fermi_level_per_eV_per_atom": 0.17, "unenhanced_sommerfeld_coefficient_mJ_per_K2_per_mol_of_atoms": 0.4, "density_g_per_cm3": 6.98, "volume_Å3_per_atom": 13.67, "magnetic_order": "antiferromagnetic", "kind_of_order_is_decided_in_this_method": true, "net_moment_μB_per_formula_unit": 0.0, "formation_energy_with_spin_orbit_eV_per_atom": -1.845, "band_gap_with_spin_orbit_eV": 0.0, "states_at_fermi_level_with_spin_orbit_per_eV_per_atom": 0.19, "dimensions_of_bonding": 3, "is_polar": true, "nearest_neighbours_Å": {"Cu–O": 1.91, "Tl–O": 2.1, "Ca–O": 2.38, "Ra–O": 2.76}, "neighbours": {"Tl": "4 O (2 at 2.10 and 2 at 2.32 Å) [TlO₄, with angles of 95, 111 and 164°]", "Ra": "9 O at 2.76 to 3.05 Å", "Ca1 and Ca2": "8 O at 2.38 to 2.56 Å [CaO₈ cube]", "Cu1 and Cu2": "4 O at 1.91 to 1.92 Å [CuO₄ square]", "O1": "2 Tl at 2.32 Å (111° apart) and 2 Ra at 2.78 Å", "O2": "1 Tl at 2.10 Å and 4 Ra (2 at 2.76 and 2 at 2.82 Å)", "O3 and O5": "2 Cu at 1.91 to 1.92 Å (173 to 174° apart), 2 Ca at 2.38 to 2.39 Å and 2 Ra at 3.03 to 3.05 Å", "O4 and O6": "2 Cu at 1.91 to 1.92 Å (179° apart) and 4 Ca at 2.47 to 2.56 Å"}, "shortest_distances_of_other_pairs_Å": {"Ca–Cu": 3.11, "Cu–Cu": 3.18, "Ca–Ca": 3.25, "Ra–Cu": 3.52, "Tl–Ra": 3.74, "Ra–Ca": 3.79, "Tl–Tl": 3.82, "Ra–Ra": 3.82}, "lowest_mixture_of_other_formulas": [{"formula": "Ca2CuO3", "space_group": "Immm", "share_of_atoms": 0.371, "formation_energy_eV_per_atom": -2.418, "structure_is_from": "the Materials Project"}, {"formula": "Ra2Cu3O6", "space_group": "P2/m", "share_of_atoms": 0.262, "formation_energy_eV_per_atom": -1.54, "structure_is_by_analogy": true}, {"formula": "Tl2Ra2O5", "space_group": "Pnma", "share_of_atoms": 0.214, "formation_energy_eV_per_atom": -1.696, "structure_is_by_analogy": true}, {"formula": "CaCu3O4", "space_group": "Pm-3n", "share_of_atoms": 0.152, "formation_energy_eV_per_atom": -1.402, "structure_is_from": "the Materials Project"}], "energy_above_that_mixture_meV_per_atom": 30}, "structure": {"cell": {"a": 3.822, "b": 19.587, "c": 3.836}, "sites": [["Tl", "1a", 0, 0, 0.0021], ["Ra", "2h", 0.5, 0.1406, 0.4352], ["Ca", "1d", 0.5, 0.5, 0.4359], ["Ca", "2h", 0.5, 0.3338, 0.4358], ["Cu", "2g", 0, 0.2554, 0.9355], ["Cu", "2g", 0, 0.4189, 0.9359], ["O", "1c", 0.5, 0, 0.3447], ["O", "2g", 0, 0.1063, 0.9238], ["O", "2g", 0, 0.2608, 0.4355], ["O", "2g", 0, 0.4199, 0.4359], ["O", "2h", 0.5, 0.2614, 0.9361], ["O", "2h", 0.5, 0.4201, 0.9359]], "relaxed_in": "r²SCAN", "before_relaxation": {"source": "a guess, made by putting other elements into another crystal's structure, with its cell estimated from like compounds, by learned potentials and a fit to DFT's volumes", "space_group": "Pmm2", "cell": {"a": 3.83, "b": 19.254, "c": 3.842}, "sites": [["Tl", "1a", 0, 0, 0], ["Ra", "2h", 0.5, 0.141, 0.4352], ["Ca", "1d", 0.5, 0.5, 0.4353], ["Ca", "2h", 0.5, 0.3323, 0.4358], ["Cu", "2g", 0, 0.2564, 0.9358], ["Cu", "2g", 0, 0.4159, 0.9355], ["O", "1c", 0.5, 0, 0.3447], ["O", "2g", 0, 0.1082, 0.9201], ["O", "2g", 0, 0.2541, 0.4357], ["O", "2g", 0, 0.4177, 0.4354], ["O", "2h", 0.5, 0.2543, 0.9364], ["O", "2h", 0.5, 0.4177, 0.935]]}}, "notes_on_the_results": {"notes": ["One compound that might be among its lowest competing phases, Tl₇Ra₈Ca₈Cu₁₂O₃₉ (structure by analogy, space group I4/mmm, with 74 atoms in its primitive cell), went uncalculated, so the energy above the hull may be too low.", "Through its 4 O, Tl shares edges with 4 Ra, and corners with 2 Tl (Tl–O–Tl 111°) and 4 Ra. Through its 9 O, Ra shares faces with 4 Ra and 1 Ca, edges with 2 Tl and 4 Cu, and corners with 2 Tl, 5 Ra and 4 Ca. Through its 8 O, Ca1 shares faces with 2 Ca, edges with 4 Ca and 8 Cu, and corners with 8 Ca. Through its 8 O, Ca2 shares faces with 1 Ra and 1 Ca, edges with 4 Ca and 8 Cu, and corners with 4 Ra and 4 Ca. Through its 4 O, Cu1 shares edges with 4 Ra and 4 Ca, and corners with 4 Cu (Cu–O–Cu 173 to 174°). Through its 4 O, Cu2 shares edges with 8 Ca, and corners with 4 Cu (Cu–O–Cu 179°).", "The formation energy is relative to hcp Tl, bcc Ra, fcc Ca, fcc Cu and O₂ molecules.", "The relaxed crystal is itself among the listed phases, one built by analogy with a form of TlBa₂Ca₃Cu₄O₁₁."]}, "run_times": {"relaxation_and_ground_state": ["The learned potential PET-MAD, first guess at the structure, which DFT may not use (21 atoms): 18 s on 4 vCPUs (AMD EPYC).", "r²SCAN single point, 5 runs (21 atoms): from 95 s (64 k-points, light settings) to 3.8 min (64 k-points, spin-polarised, light settings) on 4 vCPUs (Intel Xeon), summing to 14 min.", "r²SCAN single point, 13 runs (spin-polarised): from 45 s (21 atoms, 64 k-points, light settings) to 27 min (42 atoms, 192 k-points) on 16 vCPUs (Intel Xeon), summing to 1.7 h.", "r²SCAN relaxation, 2 runs (spin-polarised): 16 min (42 atoms, 64 k-points, 7 steps) and 36 min (21 atoms, 128 k-points, 9 steps) on 16 vCPUs (Intel Xeon).", "r²SCAN single point with band energies (42 atoms, 192 k-points, bands at 102 k-points, spin-polarised): 21 min on 16 vCPUs (Intel Xeon).", "r²SCAN single point with density of states (42 atoms, 36 k-points, 288-point k-mesh for the density of states, spin-polarised): 10 min on 16 vCPUs (Intel Xeon).", "r²SCAN+SOC single point with density of states (42 atoms, 36 k-points, 288-point k-mesh for the density of states): 81 min on 16 vCPUs (Intel Xeon).", "Together these used 72 vCPU-hours."]}}